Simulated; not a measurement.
{"formula": "K2NaGaP2", "space_group": "Ibam", "property": "electric field gradients and quadrupole couplings", "method": {"name": "r²SCAN+rVV10", "program": "dft", "known_error": "In our tests on 74 crystals, 83 quadrupole couplings of various elements lay typically 10% from the measured ones, and within 25% four times in five, though small ones can be far off."}, "notes": ["The gradients are for atoms at rest. Vzz is the tensor's principal value of largest size. A coupling is the size of eQVzz/h, for the isotope's tabulated quadrupole moment Q (Stone, IAEA, INDC(NDS)-0833, 2021).", "The remaining notes are on the crystal's structure and ground state.", "The gap in r²SCAN+rVV10 is typically 20 to 30% too narrow, by our tests."], "structure": {"cell": {"a": 6.54, "b": 14.387, "c": 6.35}, "sites": [["K", "8j", 0.2407, 0.1741, 0], ["Na", "4a", 0, 0, 0.25], ["Ga", "4b", 0.5, 0, 0.25], ["P", "8j", 0.2, 0.4075, 0]], "relaxed_in": "r²SCAN+rVV10", "starting_structure": "a measured one from the Crystallography Open Database"}, "values": {"sites": {"K": {"Vzz_1e21_V_per_m2": -1.7, "asymmetry": 0.13, "isotope": "39K", "quadrupole_coupling_size_MHz": 2.48, "highest_NQR_line_MHz": 1.24}, "Na": {"Vzz_1e21_V_per_m2": 1.22, "asymmetry": 0.37, "isotope": "23Na", "quadrupole_coupling_size_MHz": 3.06, "highest_NQR_line_MHz": 1.57}, "Ga": {"Vzz_1e21_V_per_m2": -0.094, "asymmetry": 0.77, "Vzz_axis": "along a", "isotope": "69Ga", "quadrupole_coupling_size_MHz": 0.391, "highest_NQR_line_MHz": 0.214}, "P": {"Vzz_1e21_V_per_m2": -5.76, "asymmetry": 0.22}}}, "ground_state": {"method": "r²SCAN+rVV10", "program": "dft", "energy_above_hull_meV_per_atom": 0, "magnetic_order": "none"}, "notes_on_the_results": {"notes": ["By Löwdin's projections, Ga's p orbital along the axis of Vzz holds 0.71 electrons, and the two across it 0.64 each on average. These counts move charge from anions to cations, so they compare only between sites with like neighbours, and to about 0.03 electron. In our tests an imbalance of under 0.2 electron followed the gradient poorly."]}, "run_times": {"this_property": ["r²SCAN+rVV10 single point with electric field gradients (12 atoms, 128 k-points): 19 s on 4 vCPUs (AMD EPYC).", "r²SCAN+rVV10 single point (12 atoms, 128 k-points): 26 s on 4 vCPUs (AMD EPYC).", "Together these used 3.0 vCPU-minutes."]}}